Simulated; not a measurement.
{"formula": "Tl3ScPu3S8", "space_group": "R-3m", "property": "relaxed structure and formation energy", "method": {"name": "r²SCAN+rVV10", "program": "dft", "known_error": "On compounds of Pa to Cm in our tests, with or without rVV10, it missed over 50 measured formation enthalpies by 0.07 to 0.08 eV per atom and 147 volumes by 2.2% on average."}, "notes": ["A learned potential took the relaxation's first steps, and DFT finished it. No distortion of lower symmetry was looked for, except any that an order of spins or orbitals brings, so the crystal may be unstable against one.", "The values with spin–orbit coupling rest on a further run, with no atom moved and the spins started along c. All the others leave it out. With Pa to Cm we haven't tested the coupling's effect on the formation energy against measurement, and it can differ much between functionals and between programs.", "The hull is built from a list of measured and predicted phases of these elements, in the same method. Most of those were relaxed by a learned potential and then loosely by DFT, which in a few left the potential's cell as it was.", "In our tests the cohesive energies of 22 transition metals missed by 0.4 eV per atom on average, and a compound carries its elements' errors in proportion.", "In our tests the cohesive energies of Th to Cm missed by up to 1 eV per atom.", "Without spin–orbit coupling, which lowers free atoms of Tl, Pb, Bi and Po, the cohesive energy is too high.", "The density takes Pu's mass number as 244.", "The states at the Fermi level are averaged over about 0.1 eV.", "A label such as S1 counts that element's sites, in the structure's order.", "Our list of phases has no other structure of this formula, so none was compared.", "A partly filled 5f shell has several states in r²SCAN, and a calculation can end in one that is up to 0.1 eV per atom above the lowest, with another gap and another ranking of the magnetic orders.", "The moments on plutonium are the spins alone, without the orbital moment, which opposes the spin and is usually as large or larger. The real moments on plutonium, and their order, may be quite different, or they may vanish. With five 5f electrons plutonium's real moment is about 1 μB at most, and with six it is zero, so a larger spin here doesn't mean a larger real moment.", "Plutonium has no stable isotope, so this crystal is radioactive.", "r²SCAN+rVV10 can give a metal moments that are too large, or that the real one lacks, and can choose the wrong order."], "caution": "Some of these results are doubtful; see the notes after them.", "structure": {"cell": {"a": 7.967, "c": 22.286}, "sites": [["Tl", "9d", 0.5, 0, 0.5], ["Sc", "3a", 0, 0, 0], ["Pu", "9e", 0.5, 0, 0], ["S", "6c", 0, 0, 0.2656], ["S", "18h", 0.1593, 0.8407, 0.0638]], "relaxed_in": "r²SCAN+rVV10", "before_relaxation": {"source": "a calculated one from the Alexandria database", "space_group": "R-3m", "cell": {"a": 7.991, "c": 22.504}, "sites": [["Tl", "9d", 0.5, 0, 0.5], ["Sc", "3a", 0, 0, 0], ["Pu", "9e", 0.5, 0, 0], ["S", "6c", 0, 0, 0.2675], ["S", "18h", 0.1605, 0.8395, 0.0629]]}}, "values": {"formation_energy_eV_per_atom": -1.586, "energy_above_hull_meV_per_atom": 28, "cohesive_energy_eV_per_atom": 4.72, "band_gap_eV": 0.0, "states_at_fermi_level_per_eV_per_atom": 0.52, "unenhanced_sommerfeld_coefficient_mJ_per_K2_per_mol_of_atoms": 1.22, "density_g_per_cm3": 6.7, "volume_Å3_per_atom": 27.23, "magnetic_order": "antiferromagnetic", "kind_of_order_is_decided_in_this_method": false, "net_moment_μB_per_formula_unit": 0.0, "formation_energy_with_spin_orbit_eV_per_atom": -1.553, "band_gap_with_spin_orbit_eV": 0.0, "states_at_fermi_level_with_spin_orbit_per_eV_per_atom": 0.62, "dimensions_of_bonding": 3, "is_polar": false, "nearest_neighbours_Å": {"Sc–S": 2.62, "Pu–S": 2.75, "Tl–S": 3.19}, "neighbours": {"Tl": "6 S (2 at 3.19 and 4 at 3.21 Å) [TlS₆ octahedron, angles 73 to 107°]", "Sc": "6 S at 2.62 Å [ScS₆ octahedron, angles 87 to 93°]", "Pu": "6 S at 2.75 Å [PuS₆ octahedron, angles 82 to 98°]", "S1": "3 Pu at 2.75 Å and 3 Tl at 3.19 Å", "S2": "1 Sc at 2.62 Å, 2 Pu at 2.75 Å and 2 Tl at 3.21 Å"}, "shortest_distances_of_other_pairs_Å": {"Tl–Tl": 3.98, "Sc–Pu": 3.98, "Pu–Pu": 3.98}, "lowest_mixture_of_other_formulas": [{"formula": "Tl4PuS4", "space_group": "C2/m", "share_of_atoms": 0.3, "formation_energy_eV_per_atom": -0.936, "structure_is_from": "Alexandria"}, {"formula": "Pu3S5", "space_group": "Pnma", "share_of_atoms": 0.267, "formation_energy_eV_per_atom": -2.043, "structure_is_by_analogy": true}, {"formula": "TlScS2", "space_group": "P6_3/mmc", "share_of_atoms": 0.267, "formation_energy_eV_per_atom": -1.608, "structure_is_from": "the Materials Project"}, {"formula": "Pu2S3", "space_group": "Pnma", "share_of_atoms": 0.167, "formation_energy_eV_per_atom": -2.157, "structure_is_by_analogy": true}], "energy_above_that_mixture_meV_per_atom": 28}, "notes_on_the_results": {"notes": ["Through its 6 S, Tl shares edges with 4 Tl, 2 Sc and 4 Pu, and corners with 6 Pu. Through its 6 S, Sc shares edges with 6 Tl and 6 Pu. Through its 6 S, Pu shares edges with 4 Tl, 2 Sc and 4 Pu, and corners with 6 Tl.", "The formation energy is relative to hcp Tl, hcp Sc (ferromagnetic in r²SCAN+rVV10, unlike the real metal; the moments lower that metal by about 40 meV per Sc atom), distorted δ-Pu (not its usual form, antiferromagnetic in r²SCAN+rVV10, unlike the real metal) and orthorhombic S₈.", "The magnetic order is undecided, since the lowest states are too close to rank with confidence.", "Any gap is under 0.05 eV. Its Fermi level lies less than 0.1 eV below a gap of about 0.3 eV, with 2 holes between them for every 30 atoms. r²SCAN puts the filled 5f levels of plutonium too high and the empty ones too low, which can close a gap."]}, "run_times": {"relaxation_and_ground_state": ["The learned potential PET-OMat, first guess at the structure, which DFT may not use (15 atoms): 6 s on 4 vCPUs (AMD EPYC).", "r²SCAN+rVV10 single point (15 atoms, 25 k-points, spin-polarised): 73 s on 4 vCPUs (Intel Xeon).", "r²SCAN+rVV10 single point, 8 runs (spin-polarised, light settings): from 12 s (15 atoms, 108 k-points) to 6.6 min (60 atoms, 64 k-points) on 16 vCPUs, summing to 14 min.", "r²SCAN+rVV10 relaxation, 4 runs (spin-polarised): from 54 s (15 atoms, 245 k-points, 2 steps) to 4.0 min (15 atoms, 100 k-points, 7 steps) on 16 vCPUs, summing to 11 min.", "r²SCAN+rVV10 single point with band energies (30 atoms, 200 k-points, bands at 56 k-points, spin-polarised): 86 s on 16 vCPUs (AMD EPYC).", "r²SCAN+rVV10 single point with density of states (30 atoms, 32 k-points, 256-point k-mesh for the density of states, spin-polarised): 93 s on 16 vCPUs (Intel Xeon).", "r²SCAN+rVV10+SOC single point with density of states (30 atoms, 32 k-points, 256-point k-mesh for the density of states): 27 min on 16 vCPUs (Intel Xeon).", "Together these used 15 vCPU-hours."]}}